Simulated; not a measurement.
{"formula": "RbBrO3", "space_group": "R3m", "property": "spontaneous polarisation and its reversal", "method": {"name": "r²SCAN, with a search for a non-polar structure from which the Berry phase could be followed, at 0 K", "program": "The DFT code, with our own scripts for that search", "known_error": "In our tests on eight crystals a second program repeated the reference's energy within about 4 meV per atom, but those references all had sound paths to their crystals, and lay less than 200 meV per atom above them."}, "notes": ["The reference was relaxed with its symmetry held, and is given with its own axes, origin and order of sites.", "The search went on to far references, which take a large shear, or a shift of over 1.2 Å for some atom or 0.56 Å as a root mean square.", "References were sought only in the crystal's primitive cell. An antipolar order that needs a larger cell wasn't tried, and could lie far lower, even below the crystal.", "The remaining notes are on the crystal's structure and ground state.", "The gap in r²SCAN is typically 20 to 30% too narrow, by our tests."], "caution": "Some of these results are doubtful; see the notes after them.", "structure": {"cell": {"a": 6.204, "c": 8.099}, "sites": [["Rb", "3a", 0, 0, 0], ["Br", "3a", 0, 0, 0.4731], ["O", "9b", 0.1409, 0.8591, 0.3877]], "relaxed_in": "r²SCAN", "starting_structure": "a calculated one from the Materials Project"}, "values": {"spontaneous_polarisation_μC_per_cm2": null, "switching_barrier_upper_bound_meV_per_atom": null, "polar_well_depth_upper_bound_meV_per_atom": null, "ideal_switching_field_upper_bound_MV_per_cm": null, "reference_energy_above_the_crystal_meV_per_atom": 618, "reference_structure": {"space_group": "Pm-3m", "cell": {"a": 4.065}, "sites": [["Rb", "1a", 0, 0, 0], ["Br", "1b", 0.5, 0.5, 0.5], ["O", "3c", 0, 0.5, 0.5]]}}, "ground_state": {"method": "r²SCAN", "program": "dft", "energy_above_hull_meV_per_atom": 134, "magnetic_order": "none"}, "notes_on_the_results": {"notes": ["No polarisation or barrier is given. The reference is a non-polar structure halfway to the reversed crystal, but it has no gap, or one under 0.15 eV, in r²SCAN (whose gaps are usually too narrow). Each atom is taken straight to a nearby place of its kind in the reversed copy, so routes on which a group turns far, and most on which layers slide, aren't tried.", "The reference lies so high that it says little of how firmly the crystal is polar, and no depth is given for the polar well.", "A far one, in space group Cmmm, lies 725 meV per atom above the crystal. It gives no polarisation, since it has no gap, or one under 0.15 eV, in r²SCAN (whose gaps are usually too narrow).", "The remaining notes are on the crystal's structure and ground state.", "Learned potentials relaxed some other structures of this formula and put them higher, and DFT didn't calculate them, so one may still be lower."]}, "run_times": {"this_property": ["r²SCAN relaxation, 3 runs (5 atoms): from 5 s (108 k-points, 7 steps) to 9 s (9×9×9 k-mesh, 4 steps) on 4 vCPUs (Intel Xeon), summing to 22 s.", "r²SCAN relaxation, 2 runs (5 atoms, 7 steps): 14 s (448 k-points) and 18 s (900 k-points) on 16 vCPUs (Intel Xeon).", "r²SCAN single point (5 atoms, 9×9×9 k-mesh): 5 s on 4 vCPUs (Intel Xeon).", "r²SCAN single point with band energies, 3 runs (5 atoms, 500 k-points): from 3 s (bands at 5 k-points) to 10 s (bands at 387 k-points) on 4 vCPUs (Intel Xeon), summing to 20 s.", "Together these used 12 vCPU-minutes."]}}